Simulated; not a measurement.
{"material": "amorphous SiO₂/largely crystalline HfO₂ with an oxide layer of 50% Sc and 50% Ta, at 10.9×10¹⁴ cations/cm²", "family": "thinner and thicker dipole layers between amorphous silica and largely crystalline hafnia", "design": {"dopant": "Ta", "codopant": "Sc", "share": 50, "cations": 12}, "added_cations_1e14_per_cm2": {"Sc": 5.44, "Ta": 5.44}, "method": "Learned potentials made this structure. NEP89 quenched the two films, and PET-MAD relaxed them, and then, with every mass set to 25 u, melted the middle of the stack at 5000 K, held it at 3200 K for 4.5 ps, cooled it to 1400 K in 9 ps and then to 100 K, and relaxed it. r²SCAN at 500 eV (PAW, Γ point, dipole correction) then relaxed it for up to 12 steps, towards 0.12 eV/Å. Atoms tagged 0 stayed where the potentials put them, and those tagged 2 moved as one body. The undoped stacks' and crystalline oxides' values were calculated beforehand in the DFT code, with the same PAW files. A threshold shift is the vacuum step of a blank, which is the same stack with a layer of HfO₂, less this stack's. The blank's layer has as many cations as this one. What HSE06 adds to the blank is taken from a blank with eight. No cell was tested for whether bonds still join the silica to the hafnia.", "check_against_measurements": "At this dose the method failed its check. With La, Al and Y, mean shifts from the blank were 0.37 V off, where predicting no shift gives 0.29, though the three came out in the measured order. From the stack with no layer, which wasn't the check's zero, they were 0.20 V off. The measured values were interpolated or scaled from other doses, and the other elements and quantities are unchecked at this one. Measured with Sc alone, in other stacks: −0.05 V for a whole film of its oxide, with fixed charge taken out (Adachi et al., ECS Transactions 11(4), 157, 2007). Measured with Ta alone, in other stacks: about +0.1 V from a cap of unknown dose (Sato et al., VLSI Symposium 2008).", "limits": "There is no silicon channel, gate metal or fixed charge, and the layer was put at the interface by hand. The potentials have no explicit long-range electrostatics. PET-MAD's energies favour large dipoles more than r²SCAN's do, so it probably exaggerates differences between layers. The slab's free faces can set its gap. The melt's height is fixed by an assumed volume for each oxide, which the added thickness mostly repeats.", "note": "This is one small glass. Its step scatters from glass to glass by 0.6 to 1.2 V, depending on the layer, so only the mean of many is a prediction. A state's shares are as the DFT code divides it among the atoms, and another division would give other shares.", "zero_of_the_shifts": "The blank only adds HfO₂ to HfO₂, which should shift nothing, yet its vacuum step lies 0.41 ± 0.05 V from that of the stack with no layer, for an unknown cause. So the zero of these shifts is unsure by about that much, and those from the blank were mostly more negative than the measured ones. This layer's mean shift is negative from the blank and positive from the stack with no layer, so the calculation doesn't show which way it moves a threshold.", "threshold_shift_of_all_cells_V": {"mean": -0.111, "standard_error": 0.075, "cells": 128, "mean_from_the_stack_with_no_layer": 0.299}, "r2SCAN": {"vacuum_step_hafnia_less_silica_eV": -1.163, "slab_gap_eV": 3.645, "highest_filled_state_shares": {"O": 0.91, "Si": 0.0, "Hf": 0.01, "Sc": 0.07, "Ta": 0.01}, "lowest_empty_state_shares": {"O": 0.32, "Si": 0.01, "Hf": 0.01, "Sc": 0.14, "Ta": 0.53}, "threshold_shift_V": -0.966, "largest_force_left_eV_per_angstrom": 0.277, "dopants": {"Sc": {"effective_coordination_number": 4.93, "oxygen_bond_angstrom": 2.091, "share_of_its_oxygens_on_Si": 0.21, "share_of_its_oxygens_on_Hf": 0.46}, "Ta": {"effective_coordination_number": 4.98, "oxygen_bond_angstrom": 1.937, "share_of_its_oxygens_on_Si": 0.26, "share_of_its_oxygens_on_Hf": 0.37}}, "Si_O_Si_bridges": 43, "oxygens_on_one_Si": 10, "O_O_bonds": 0}, "structure_from_the_learned_potentials": {"cell_angstrom": [10.5, 10.5, 31.0], "elements": "O Si O O O O O O O O O O O Si Si Si O O Si Si O O O O Si Si O Si Si O Si O Si O O O O Si O Si Si O O O Si O O O O O Si O O O O O O O Si O Si O Si O O Si Si Si Si O O O O Hf O O O Hf O O O Hf O O Hf O O Hf Hf O O Hf O O O O Hf O O O O Hf Hf O Hf O Hf Hf O Hf O O O Hf O O Hf O O Hf O O O Hf Hf O Hf O O O O Hf Hf O O Hf O O O O O Hf O O O O Sc O O O O O Sc Ta O O Ta O Ta O O O O O O Ta Sc O Ta Sc O O O Sc O O O Sc Ta O", "tags": "100110001110111100110010000011100110110001111101011010011110000111001100121121222111221122211111122121222221211212221121221121112212211221112221111111111111111111111111111111111111", "positions_angstrom": [[7.991, 9.13, 12.368], [8.002, 7.991, 6.33], [7.133, 3.147, 7.701], [7.77, 6.744, 9.826], [0.762, 4.403, 9.924], [8.863, 3.274, 5.794], [6.727, 7.056, 5.944], [1.797, 2.548, 8.78], [10.133, 7.834, 12.702], [4.806, 5.334, 12.792], [2.021, 6.086, 11.465], [3.029, 1.208, 6.866], [1.956, 1.154, 11.697], [6.499, 9.566, 11.973], [9.537, 6.665, 13.68], [1.85, 5.858, 13.073], [7.755, 9.486, 5.669], [6.931, 1.698, 5.444], [4.849, 4.429, 11.413], [2.997, 0.006, 12.171], [6.109, 5.636, 8.076], [7.339, 0.576, 7.805], [7.921, 2.714, 12.59], [2.779, 5.827, 8.682], [5.842, 5.8, 6.489], [6.678, 1.872, 8.572], [9.803, 2.257, 8.249], [6.895, 0.259, 6.246], [4.777, 9.15, 9.816], [2.384, 7.07, 14.003], [2.178, 8.657, 14.3], [10.271, 7.116, 8.462], [10.006, 3.238, 6.931], [2.138, 9.318, 12.841], [5.366, 2.98, 11.914], [5.298, 10.439, 6.248], [5.947, 5.174, 10.54], [6.709, 2.063, 11.722], [10.113, 4.796, 7.376], [2.876, 5.554, 7.082], [8.895, 7.682, 9.12], [7.057, 2.018, 10.133], [10.178, 10.458, 12.156], [6.247, 9.622, 10.343], [9.495, 9.048, 11.831], [0.153, 2.328, 13.399], [8.03, 8.326, 7.915], [3.458, 4.217, 10.629], [1.516, 6.285, 6.497], [5.62, 8.428, 12.698], [0.387, 1.406, 12.088], [4.183, 9.732, 8.414], [5.684, 0.272, 15.867], [0.881, 2.665, 6.282], [4.234, 6.1, 6.359], [9.467, 8.705, 10.245], [0.836, 9.017, 15.116], [3.766, 9.786, 10.933], [2.217, 5.15, 10.104], [3.01, 3.944, 6.889], [10.464, 6.344, 7.038], [6.355, 4.455, 5.674], [4.367, 0.51, 7.452], [8.074, 6.125, 13.281], [10.298, 2.13, 10.761], [6.213, 6.371, 9.504], [2.219, 2.569, 7.2], [7.271, 3.165, 6.088], [0.359, 2.845, 9.46], [5.057, 7.533, 9.641], [9.401, 7.14, 6.032], [5.075, 1.674, 8.354], [7.426, 1.644, 21.79], [9.124, 10.06, 25.128], [5.502, 1.639, 19.832], [2.051, 4.166, 19.142], [5.624, 8.597, 23.734], [9.238, 5.959, 21.446], [2.124, 0.82, 23.548], [2.125, 3.345, 23.736], [7.375, 0.854, 25.503], [7.317, 8.264, 19.528], [8.706, 4.241, 20.574], [8.876, 9.554, 20.27], [7.373, 7.478, 24.024], [3.873, 6.104, 25.495], [8.848, 10.066, 16.016], [3.962, 3.25, 20.124], [2.125, 10.062, 25.129], [3.875, 8.912, 25.555], [9.122, 0.814, 23.545], [5.407, 0.391, 21.459], [0.362, 2.002, 21.844], [8.451, 8.076, 17.517], [1.912, 4.285, 16.516], [0.557, 4.835, 21.282], [7.29, 2.894, 20.086], [3.875, 0.854, 25.499], [2.125, 8.595, 23.737], [7.367, 6.87, 21.857], [5.625, 6.071, 23.542], [2.096, 6.2, 21.402], [3.874, 2.229, 24.028], [9.124, 3.34, 23.739], [5.624, 4.814, 25.124], [7.371, 3.664, 25.554], [3.873, 7.481, 24.026], [0.084, 3.485, 19.718], [7.373, 8.912, 25.551], [2.324, 2.457, 17.576], [3.87, 2.101, 21.912], [0.376, 3.661, 25.554], [0.34, 9.397, 18.096], [5.625, 10.063, 25.128], [9.126, 8.591, 23.736], [0.372, 6.102, 25.504], [9.325, 0.662, 21.39], [3.662, 10.032, 21.327], [9.128, 6.064, 23.543], [2.192, 0.803, 21.414], [2.119, 6.069, 23.545], [3.875, 3.664, 25.554], [7.129, 5.609, 17.156], [0.134, 8.498, 19.903], [0.374, 7.475, 24.029], [4.708, 5.858, 15.479], [5.445, 6.077, 21.352], [7.291, 0.271, 17.991], [0.375, 8.911, 25.556], [7.374, 6.105, 25.495], [2.391, 1.834, 19.708], [2.124, 4.813, 25.127], [7.373, 2.227, 24.029], [9.162, 1.836, 19.752], [3.859, 7.262, 21.925], [0.375, 2.226, 24.028], [5.624, 3.346, 23.734], [4.273, 3.218, 18.146], [0.288, 5.544, 13.49], [1.583, 6.987, 19.601], [5.627, 0.82, 23.547], [9.124, 4.812, 25.128], [0.372, 0.852, 25.5], [9.111, 7.094, 19.814], [10.205, 4.875, 18.367], [3.486, 6.316, 17.768], [8.815, 1.533, 17.503], [6.368, 9.362, 20.851], [7.319, 2.818, 18.1], [5.958, 6.722, 19.561], [6.371, 0.634, 12.382], [0.665, 10.022, 21.117], [5.607, 1.657, 17.69], [6.996, 9.462, 16.501], [2.564, 4.481, 13.74], [6.476, 7.988, 15.42], [8.12, 3.358, 14.4], [9.512, 4.252, 15.344], [4.511, 4.362, 14.52], [0.55, 6.935, 17.067], [4.509, 2.685, 15.336], [0.319, 7.368, 21.889], [3.65, 0.875, 17.288], [0.316, 2.255, 17.875], [2.076, 1.784, 15.528], [3.773, 0.73, 15.324], [8.99, 5.818, 16.979], [6.481, 4.225, 14.486], [10.113, 8.658, 16.517], [0.969, 3.478, 14.803], [3.322, 9.357, 15.214], [8.002, 2.017, 15.575], [9.398, 7.15, 15.228], [5.512, 6.647, 17.356], [5.994, 8.601, 17.915], [3.607, 4.926, 21.152], [3.844, 0.708, 13.372], [6.255, 6.897, 13.77], [1.778, 5.724, 17.893], [5.871, 4.147, 20.719]]}, "structure_after_r2SCAN": {"cell_angstrom": [10.5, 10.5, 31.0], "elements": "O Si O O O O O O O O O O O Si Si Si O O Si Si O O O O Si Si O Si Si O Si O Si O O O O Si O Si Si O O O Si O O O O O Si O O O O O O O Si O Si O Si O O Si Si Si Si O O O O Hf O O O Hf O O O Hf O O Hf O O Hf Hf O O Hf O O O O Hf O O O O Hf Hf O Hf O Hf Hf O Hf O O O Hf O O Hf O O Hf O O O Hf Hf O Hf O O O O Hf Hf O O Hf O O O O O Hf O O O O Sc O O O O O Sc Ta O O Ta O Ta O O O O O O Ta Sc O Ta Sc O O O Sc O O O Sc Ta O", "tags": "100110001110111100110010000011100110110001111101011010011110000111001100121121222111221122211111122121222221211212221121221121112212211221112221111111111111111111111111111111111111", "positions_angstrom": [[7.758, 8.735, 12.234], [8.002, 7.991, 6.33], [7.133, 3.147, 7.701], [7.765, 6.746, 9.822], [0.787, 4.355, 9.954], [8.863, 3.274, 5.794], [6.727, 7.056, 5.944], [1.797, 2.548, 8.78], [10.058, 7.702, 12.668], [4.894, 5.242, 12.808], [2.14, 5.972, 11.461], [3.029, 1.208, 6.866], [1.706, 0.888, 11.831], [6.358, 9.524, 11.895], [9.563, 6.383, 13.524], [1.931, 5.577, 13.04], [7.755, 9.486, 5.669], [6.931, 1.698, 5.444], [4.887, 4.373, 11.404], [2.794, -0.281, 12.135], [6.109, 5.636, 8.076], [7.339, 0.576, 7.805], [8.01, 2.583, 12.456], [2.779, 5.827, 8.682], [5.842, 5.8, 6.489], [6.678, 1.872, 8.572], [9.803, 2.257, 8.249], [6.895, 0.259, 6.246], [4.664, 9.096, 9.808], [2.412, 6.762, 14.018], [2.15, 8.337, 14.258], [10.271, 7.116, 8.462], [10.006, 3.238, 6.931], [1.973, 9.007, 12.803], [5.396, 2.92, 11.948], [5.298, 10.439, 6.248], [5.98, 5.181, 10.566], [6.738, 1.989, 11.709], [10.113, 4.796, 7.376], [2.876, 5.554, 7.082], [8.895, 7.682, 9.12], [7.038, 1.992, 10.12], [9.796, 10.377, 12.226], [6.085, 9.722, 10.293], [9.339, 8.885, 11.847], [-0.14, 2.142, 13.455], [8.03, 8.326, 7.915], [3.538, 4.132, 10.554], [1.516, 6.285, 6.497], [5.35, 8.427, 12.471], [0.149, 1.246, 12.114], [4.183, 9.732, 8.414], [5.656, -0.159, 15.835], [0.881, 2.665, 6.282], [4.234, 6.1, 6.359], [9.445, 8.704, 10.241], [0.85, 8.654, 15.16], [3.491, 9.604, 10.809], [2.268, 5.078, 10.088], [3.01, 3.944, 6.889], [10.464, 6.344, 7.038], [6.355, 4.455, 5.674], [4.367, 0.51, 7.452], [8.153, 5.869, 12.974], [10.28, 2.061, 10.757], [6.214, 6.36, 9.496], [2.219, 2.569, 7.2], [7.271, 3.165, 6.088], [0.355, 2.809, 9.478], [5.055, 7.504, 9.63], [9.401, 7.14, 6.032], [5.075, 1.674, 8.354], [7.193, 1.116, 21.732], [8.868, 9.454, 25.066], [5.276, 1.05, 19.812], [1.836, 3.538, 19.137], [5.368, 7.991, 23.672], [8.943, 5.422, 21.358], [1.868, 0.214, 23.486], [1.869, 2.739, 23.674], [7.118, 0.248, 25.442], [7.122, 7.943, 19.25], [8.448, 3.702, 20.457], [8.676, 9.06, 20.173], [7.117, 6.872, 23.962], [3.616, 5.498, 25.433], [8.764, 9.6, 16.054], [3.723, 2.676, 20.069], [1.868, 9.456, 25.067], [3.619, 8.306, 25.493], [8.866, 0.208, 23.483], [5.165, -0.203, 21.418], [0.134, 1.443, 21.765], [8.342, 7.493, 17.32], [1.759, 3.764, 16.541], [0.284, 4.27, 21.22], [7.056, 2.327, 20.011], [3.618, 0.248, 25.437], [1.868, 7.989, 23.675], [7.113, 6.225, 21.886], [5.369, 5.465, 23.481], [1.856, 5.583, 21.37], [3.618, 1.623, 23.966], [8.868, 2.734, 23.677], [5.368, 4.208, 25.062], [7.115, 3.058, 25.492], [3.616, 6.875, 23.964], [-0.165, 2.942, 19.664], [7.117, 8.306, 25.489], [2.131, 1.889, 17.516], [3.616, 1.525, 21.852], [0.119, 3.055, 25.492], [0.174, 8.829, 18.114], [5.369, 9.457, 25.066], [8.87, 7.985, 23.674], [0.115, 5.496, 25.442], [9.097, 0.12, 21.335], [3.43, 9.445, 21.268], [8.871, 5.458, 23.481], [1.964, 0.216, 21.334], [1.862, 5.463, 23.483], [3.619, 3.058, 25.492], [7.072, 4.984, 17.256], [-0.102, 7.932, 19.912], [0.118, 6.869, 23.967], [4.675, 5.184, 15.662], [5.221, 5.544, 21.278], [7.112, -0.588, 18.074], [0.119, 8.305, 25.494], [7.117, 5.499, 25.434], [2.228, 1.176, 19.604], [1.868, 4.207, 25.065], [7.117, 1.621, 23.968], [8.939, 1.281, 19.69], [3.608, 6.682, 21.862], [0.118, 1.62, 23.966], [5.368, 2.74, 23.672], [4.084, 2.607, 18.094], [0.333, 5.31, 13.317], [1.322, 6.408, 19.59], [5.371, 0.214, 23.485], [8.868, 4.206, 25.066], [0.116, 0.246, 25.438], [8.806, 6.622, 19.76], [10.051, 4.378, 18.331], [3.318, 5.656, 17.95], [8.691, 0.847, 17.485], [6.169, 8.844, 20.725], [7.09, 2.052, 18.031], [5.799, 6.331, 19.56], [6.455, 0.554, 12.405], [0.418, 9.449, 21.128], [5.398, 0.955, 17.737], [6.885, 8.871, 16.296], [2.624, 4.182, 13.627], [6.661, 7.718, 14.867], [8.416, 2.876, 14.348], [9.622, 3.951, 15.302], [4.825, 3.956, 14.419], [0.472, 6.428, 17.0], [4.547, 2.247, 15.118], [0.05, 6.786, 21.83], [3.476, 0.351, 17.126], [0.114, 1.678, 17.825], [2.051, 1.424, 15.368], [3.763, 0.397, 15.177], [8.872, 5.353, 16.901], [6.718, 3.779, 14.477], [10.063, 8.161, 16.457], [1.112, 3.21, 14.734], [3.368, 9.017, 15.05], [8.206, 1.561, 15.536], [9.393, 6.752, 15.092], [5.347, 5.823, 17.561], [5.822, 7.822, 17.496], [3.38, 4.341, 21.121], [3.781, 0.391, 13.221], [6.42, 6.863, 13.145], [1.572, 5.175, 17.927], [5.633, 3.64, 20.515]]}, "run_times": ["melt and quench of 2 cells with the learned potential PET-MAD, 64 runs (180 atoms): 2,666 to 7,675 s each on 4 vCPUs (AMD EPYC, Intel Xeon).", "r²SCAN relaxation, 128 runs (180 atoms): 144 to 955 s each on 16 vCPUs (AMD EPYC, Intel Xeon).", "HSE06 single point, 4 runs (180 atoms): 532 to 933 s each on 16 vCPUs (AMD EPYC)."]}